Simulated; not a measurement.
{"formula": "LiB13C2", "space_group": "Imma", "property": "surface energy and band edges", "of": {"face": "(1 1 0)", "terminations": ["B, with C at 0.14 Å beneath it as cut", "B, with B at 0.74 Å beneath it as cut"]}, "method": {"name": "r²SCAN on a slab, with HSE06 for the band edges that are marked so", "program": "dft", "known_error": "In our tests on ten faces, ionisation energies were on average 0.4 eV off in HSE06 and 0.8 in r²SCAN, and up to 1.1 and 1.7 too low (MgO), and seven faces' affinities 0.3 and 0.4 eV off on average, and up to 0.9 and 1.2; the surface energy is untested."}, "notes": ["The band edges are the crystal's own, and leave out the face's states in the gap, which either side may hold.", "The cut parts a slightly buckled plane of atoms, and a face that ends in the whole plane can have very different values.", "The cut breaks 22.5 B–B (1.75 to 1.84 Å), 8.2 Li–B (2.45 to 2.76 Å) and 6.1 B–C (1.62 to 1.63 Å) bonds per nm², besides 2.0 Li–Li (2.96 Å) contacts, for the two new faces together.", "The slab's two sides differ, so its energy and stress are their means, and any pair of numbers is in the order of the terminations.", "The slab is bare and stoichiometric. A learned potential (PET-OMat) chose its cut and starting positions, from which r²SCAN relaxed it, with its middle held. A reconstruction may have been missed.", "The remaining notes are on the crystal's structure and ground state.", "The gap in r²SCAN is typically 20 to 30% too narrow, by our tests."], "caution": "Some of these results are doubtful; see the notes after them.", "values": {"mean_surface_energy_J_per_m2": 2.92, "ionisation_energy_eV": [5.76, 5.79], "electron_affinity_eV": [2.95, 2.99], "ionisation_energy_hse06_eV": [6.12, 6.16], "electron_affinity_hse06_eV": [2.73, 2.77], "filled_surface_states_above_valence_top_eV": 0.39, "empty_surface_states_below_conduction_bottom_eV": 1.46, "mean_tensile_surface_stress_averaged_over_directions_N_per_m": 1.0, "outer_atoms_move_out_from_slab_middle_A": [{"B": -0.32}, {"B": -0.82}]}, "structure": {"cell": {"a": 5.664, "b": 10.81, "c": 8.028}, "sites": [["Li", "4e", 0, 0.25, 0.1962], ["B", "4e", 0, 0.25, 0.8641], ["B", "8h", 0, 0.0738, 0.6772], ["B", "8h", 0, 0.1667, 0.4878], ["B", "16j", 0.1604, 0.0689, 0.3408], ["B", "16j", 0.2469, 0.0717, 0.9485], ["C", "8h", 0, 0.1193, 0.8704]], "relaxed_in": "r²SCAN", "starting_structure": "a calculated one from the Materials Project", "slab": {"atoms": 128, "thickness_A": 20.1, "surface_cell": {"a": 7.3, "b": 7.3, "gamma": 113.3}}}, "ground_state": {"method": "r²SCAN", "program": "dft", "energy_above_hull_meV_per_atom": 0, "magnetic_order": "none"}, "notes_on_the_results": {"notes": ["Relaxing forms new B–C bonds of 1.49 Å in place of severed ones.", "It moves C atoms by up to 1.8 Å, so the values are of a face that has rearranged, and may no longer end as it was cut.", "The face's states suggest that broken B–B and B–C bonds are left dangling, and a face that rebonds can have a far lower energy and other band edges."]}, "run_times": {"this_property": ["The learned potential PET-OMat, first guess at the structure, which DFT may not use (32 atoms): 11 s on 4 vCPUs (AMD EPYC).", "The learned potential PET-OMat, screening and relaxations of candidate slabs, 3 runs (at most 128 atoms): from 2.4 min (1 face) to 17 min (12 faces) on 16 vCPUs (AMD EPYC), summing to 28 min.", "r²SCAN relaxation in a fixed cell, 10 runs (cell with vacuum): from 13 s (64 atoms, 9 k-points, 10 steps) to 53 s (96 atoms, 9 k-points, 15 steps) on 16 vCPUs (AMD EPYC), summing to 5.2 min.", "r²SCAN single point, 17 runs: from 6 s (64 atoms, 6 k-points, cell with vacuum) to 2.6 min (128 atoms, 64 k-points, cell with vacuum) on 16 vCPUs, summing to 9.3 min.", "r²SCAN single point (32 atoms, 45 k-points): 12 s on 4 vCPUs (AMD EPYC).", "r²SCAN single point with band energies, 2 runs (cell with vacuum): 35 s (96 atoms, 20 k-points, bands at 22 k-points) and 51 s (128 atoms, 9 k-points, bands at 20 k-points) on 16 vCPUs (AMD EPYC).", "r²SCAN single point with band energies, 2 runs (32 atoms, bands at 1 k-point): 8 s (36 k-points) and 9 s (45 k-points) on 4 vCPUs (AMD EPYC).", "HSE06 single point with band energies (32 atoms, 45 k-points, bands at 4 k-points): 18 s on 16 vCPUs (AMD EPYC).", "HSE06 single point, 4 runs (cell with vacuum): from 32 s (64 atoms, 6 k-points) to 83 s (64 atoms, 16 k-points) on 16 vCPUs (AMD EPYC), summing to 4.0 min.", "Together these used 13 vCPU-hours.", "These runs were for 4 cuts of its faces together."]}}